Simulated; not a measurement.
{"formula": "CsSb2F11", "space_group": "P2_1/c", "property": "effective masses", "method": {"name": "r²SCAN without spin–orbit coupling or phonons, as the bare bands' conductivity masses, averaged over each edge's carriers at 300 K", "program": "The DFT code and BoltzTraP2 26.3.1", "known_error": "We have no test on bands as narrow as its holes', whose masses depend strongly on the functional, and whose real carriers often hop as small polarons, while in our tests the electrons' masses of 12 semiconductors were 8% off HSE06's."}, "notes": ["A carrier's mass is the harmonic mean over directions.", "The distance to the next band is the least at one k-point, among the states within 0.1 eV of the edge.", "A density-of-states mass gives the effective density of states at 300 K, and can lie under the conductivity mass where a band isn't parabolic.", "Values are capped at 50 mₑ. A heavier mass is only rough, and the interpolation's noise can make it far too light.", "The remaining notes are on the crystal's structure and ground state.", "The gap of a halide in r²SCAN is typically 25 to 35% too narrow, by our tests."], "structure": {"cell": {"a": 7.73, "b": 14.263, "c": 9.558, "beta": 114.52}, "sites": [["Cs", "4e", 0.2358, 0.1297, 0.2248], ["Sb", "4e", 0.2223, 0.6947, 0.807], ["Sb", "4e", 0.2349, 0.0486, 0.7585], ["F", "4e", 0.0081, 0.6284, 0.8438], ["F", "4e", 0.0199, 0.7369, 0.6267], ["F", "4e", 0.0831, 0.5513, 0.1467], ["F", "4e", 0.1489, 0.0244, 0.9127], ["F", "4e", 0.1779, 0.7038, 0.4125], ["F", "4e", 0.2412, 0.5851, 0.706], ["F", "4e", 0.2871, 0.0862, 0.592], ["F", "4e", 0.3468, 0.1596, 0.8627], ["F", "4e", 0.3826, 0.6398, 0.9947], ["F", "4e", 0.4162, 0.7433, 0.2758], ["F", "4e", 0.4537, 0.5254, 0.3445]], "relaxed_in": "r²SCAN", "starting_structure": "a calculated one from the Materials Project"}, "values": {"electron_mass_mₑ": 1.0, "electron_masses_by_direction_mₑ": {"at 8° from a": 0.97, "along b": 1.0, "at 8° from the normal to the ab plane": 1.0}, "electron_density_of_states_mass_mₑ": 0.98, "effective_density_of_conduction_states_at_300_K_per_cm3": 2.4e+19, "conduction_bottom_at": "Γ", "distance_to_the_next_conduction_band_eV": 0.18, "hole_mass_mₑ": "over 50", "hole_masses_by_direction_mₑ": {"along b": "over 50", "along c": "over 50", "normal to the bc plane": "over 50"}, "hole_density_of_states_mass_mₑ": 32, "effective_density_of_valence_states_at_300_K_per_cm3": 4.6e+21, "valence_top_at": "Γ", "distance_to_the_next_valence_band_eV": 0.0}, "ground_state": {"method": "r²SCAN", "program": "dft", "energy_above_hull_meV_per_atom": 0, "magnetic_order": "none"}, "notes_on_the_results": {"notes": ["Holes, whose edge lies at Γ: 250 mₑ along b, 320 along c and 430 normal to the bc plane, with a harmonic mean of 320. Their density-of-states mass, with all bands and valleys, is 32.2 mₑ. At the edge's own wavevector, the next band lies 0.02 eV lower. Among the states within 0.1 eV of the edge, that vertical distance falls to zero."]}, "run_times": {"this_property": ["r²SCAN single point with band energies, 9 runs (56 atoms, 12 k-points): from 12 s (bands at 1 k-point) to 2.7 min (bands at 160 k-points) on 16 vCPUs, summing to 11 min.", "BoltzTraP2, band interpolation and Boltzmann transport (56 atoms, 34 bands, 353 irreducible k-points): 19 s on 4 vCPUs (AMD EPYC).", "Together these used 3.0 vCPU-hours."]}}